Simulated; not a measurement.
{"formula": "LiPN2", "space_group": "I-42d", "property": "Seebeck coefficient against doping and temperature", "of": {"carriers": "holes"}, "method": {"name": "Boltzmann equation at a constant relaxation time, on HSE06's bands with spin–orbit coupling, as our own script fitted them to its levels and r²SCAN's", "program": "The DFT code and BoltzTraP2 26.3.1", "known_error": "In our only tests with gaps over 1 eV in r²SCAN, on three oxides and TiCoSb, whose gaps reach 2.2 eV, it fell short of all 14 measured coefficients, typically by a third."}, "notes": ["BoltzTraP2 interpolated the bands from 182 k-points that symmetry leaves distinct, and misses further points near the edges by about 1 meV.", "Each mass is that of one parabolic band with as many holes and the same conductivity or Seebeck coefficient.", "The values without an axis are for grains of all orientations side by side.", "While one sign of carrier conducts, the coefficient depends on how the relaxation time changes with energy, and not on its length. The second set of values has scattering in proportion to the density of states, which in doped crystals missed measurements by more, nearly always falling short, and sometimes had the wrong sign.", "Doping only moves the Fermi level in the static crystal's bands, which is crude at 10²¹ per cm³. Phonon drag and polarons are left out, and whether the crystal can be so doped or so heated isn't calculated.", "The remaining notes are on the crystal's structure and ground state.", "The gap in r²SCAN is typically 20 to 30% too narrow, by our tests."], "caution": "Some of these results are doubtful; see the notes after them.", "structure": {"cell": {"a": 4.527, "c": 7.252}, "sites": [["Li", "4a", 0, 0, 0], ["P", "4b", 0, 0, 0.5], ["N", "8d", 0.3314, 0.25, 0.125]], "relaxed_in": "r²SCAN", "starting_structure": "a measured one from the Crystallography Open Database"}, "values": {"net_doping_per_cm3": [1e+18, 1e+19, 1e+20, 1e+21], "seebeck_coefficient_microvolt_per_K": {"300 K": [644, 447, 254, 101], "600 K": [753, 555, 359, 181], "900 K": [816, 618, 421, 232]}, "seebeck_coefficient_with_scattering_by_density_of_states_microvolt_per_K": {"300 K": [586, 388, 198, 42], "600 K": [675, 477, 280, 98], "900 K": [734, 536, 339, 149]}, "seebeck_coefficient_by_axis_microvolt_per_K": {"a": {"300 K": [645, 447, 254, 100], "600 K": [752, 554, 358, 180], "900 K": [816, 618, 421, 232]}, "c": {"300 K": [644, 446, 253, 102], "600 K": [755, 556, 360, 183], "900 K": [817, 619, 421, 232]}}, "conductivity_over_relaxation_time_1e18_per_ohm_m_s": {"300 K": [0.022, 0.22, 2.2, 20], "600 K": [0.019, 0.19, 1.9, 17], "900 K": [0.015, 0.15, 1.5, 14]}, "conductivity_over_relaxation_time_by_axis_1e18_per_ohm_m_s": {"a": {"300 K": [0.02, 0.2, 2.0, 18], "600 K": [0.017, 0.17, 1.6, 15], "900 K": [0.013, 0.13, 1.3, 12]}, "c": {"300 K": [0.028, 0.28, 2.7, 25], "600 K": [0.023, 0.23, 2.3, 21], "900 K": [0.018, 0.18, 1.8, 17]}}, "fermi_level_below_the_valence_band_top_eV": {"300 K": [-0.13, -0.07, 0.0, 0.1], "600 K": [-0.32, -0.2, -0.08, 0.06], "900 K": [-0.55, -0.37, -0.19, 0.0]}, "conductivity_mass_in_electron_masses": {"300 K": [1.3, 1.3, 1.3, 1.4], "600 K": [1.5, 1.5, 1.5, 1.7], "900 K": [1.9, 1.9, 1.9, 2.1]}, "seebeck_mass_in_electron_masses": {"300 K": [3.2, 3.2, 3.3, 3.6], "600 K": [3.7, 3.7, 3.8, 4.1], "900 K": [4.1, 4.1, 4.1, 4.2]}, "highest_power_factor_over_relaxation_time_1e10_W_per_m_K2_s": {"300 K": 20, "600 K": 55, "900 K": 73}, "doping_at_that_power_factor_per_cm3": {"300 K": 1e+21, "600 K": 1e+21, "900 K": 1e+21}, "seebeck_coefficient_at_that_power_factor_microvolt_per_K": {"300 K": 101, "600 K": 181, "900 K": 232}, "gap_of_these_bands_eV": 5.14}, "ground_state": {"method": "r²SCAN", "program": "dft", "energy_above_hull_meV_per_atom": 0, "magnetic_order": "none"}, "notes_on_the_results": {"notes": ["The bands are r²SCAN's, corrected by a fit to HSE06's own levels at 60 k-points. Near the edges the fit misses a point that is left out of it by about 1 meV, on average.", "The bands have a gap of 5.14 eV, against a gap of 4.35 eV in r²SCAN with spin–orbit coupling.", "Within 0.3 eV of their top, the valence bands have maxima at the zone-boundary point k = (0.5, 0, 0.5) (4 valleys), at a point near k = (0.19, 0, 1) (4 valleys, 0.15 eV lower) and at the zone-boundary point k = (0, 0, 1) (one valley, 0.19 eV lower). Here k is in the reciprocal axes of the conventional cell. Valleys with a barrier of under 15 meV between them count as one.", "The highest power factor is sought among the dopings of 10¹⁷ to 10²¹ per cm³ that give the coefficient the carriers' own sign, and leave the Fermi level within 0.5 eV of the gap. At 300, 600 and 900 K it is still rising at one of those limits."]}, "run_times": {"this_property": ["r²SCAN+SOC single point with band energies, 2 runs (8 atoms, 5×5×5 k-mesh): 5 s (bands at 59 k-points) and 10 s (bands at 144 k-points) on 16 vCPUs (AMD EPYC).", "r²SCAN+SOC single point with band energies, 3 runs (8 atoms, 5×5×5 k-mesh): from 8 s (bands at 19 k-points) to 10 s (bands at 4 k-points) on 4 vCPUs, summing to 27 s.", "Gaussian-process model of a hybrid's correction to the bands, 3 runs: 2 s each on 4 vCPUs (AMD EPYC), summing to 6 s.", "HSE06+SOC single point with band energies, 2 runs (8 atoms, 75 k-points, light settings): 26 s (bands at 20 k-points) and 33 s (bands at 28 k-points) on 16 vCPUs (AMD EPYC).", "BoltzTraP2, band interpolation and Boltzmann transport (8 atoms, 10 bands, 182 irreducible k-points): 11 s on 4 vCPUs (AMD EPYC).", "BoltzTraP2, band interpolation and search for valleys (8 atoms, 10 bands, 182 irreducible k-points): 6 s on 4 vCPUs (AMD EPYC).", "Together these used 23 vCPU-minutes."]}}